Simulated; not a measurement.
{"formula": "PdCuZn2", "space_group": "P4/mmm", "property": "electric field gradients and quadrupole couplings", "method": {"name": "r²SCAN", "program": "our DFT code", "known_error": "In our tests on 74 crystals, 83 quadrupole couplings of various elements lay typically 10% from the measured ones, and within 25% four times in five, though small ones can be far off."}, "notes": ["The gradients are for atoms at rest. Vzz is the tensor's principal value of largest size. A coupling is the size of eQVzz/h, for the isotope's tabulated quadrupole moment Q (Stone, IAEA, INDC(NDS)-0833, 2021).", "The gradient at Pd is what is left of large parts that cancel. In our repeats of gradients over 0.3 × 10²¹ V/m² that passed our other checks, our DFT code's and VASP's sizes differed by over a quarter at 3 of 36 sites of Pd and 12 of 55 of Pt."], "caution": "Some of these results are doubtful; see the notes after them.", "structure": {"cell": {"a": 3.867, "c": 3.553}, "sites": [["Pd", "1a", 0, 0, 0], ["Cu", "1c", 0.5, 0.5, 0], ["Zn", "2e", 0, 0.5, 0.5]], "relaxed_in": "r²SCAN", "starting_structure": "a calculated one from the Alexandria database"}, "values": {"sites": {"Pd": {"Vzz_1e21_V_per_m2": 2.75, "asymmetry": 0.0, "isotope": "105Pd", "quadrupole_coupling_size_MHz": 43.8, "highest_NQR_line_MHz": 13.1}, "Cu": {"Vzz_1e21_V_per_m2": 3.1, "asymmetry": 0.0, "Vzz_axis": "along c", "isotope": "63Cu", "quadrupole_coupling_size_MHz": 16.5, "highest_NQR_line_MHz": 8.24}, "Zn": {"Vzz_1e21_V_per_m2": 2.3, "asymmetry": 0.4, "isotope": "67Zn", "quadrupole_coupling_size_MHz": 6.79, "highest_NQR_line_MHz": 1.98}}}, "ground_state": {"method": "r²SCAN", "program": "our DFT code", "energy_above_hull_meV_per_atom": 15, "magnetic_order": "none"}, "notes_on_the_results": {"notes": ["By Löwdin's projections, Cu's d orbitals hold 9.82 electrons, and dxy + dx²−y² − (dxz + dyz)/2 − dz² is 0.00, with z along the axis of Vzz. These counts move charge from anions to cations, so they compare only between sites with like neighbours, and to about 0.03 electron. A positive imbalance makes Vzz more positive, but uneven p orbitals, which aren't counted, often outweigh it.", "At Pd and Zn, a coarser mesh of k-points may change the gradient by up to a quarter, or by 0.04 × 10²¹ V/m² where it is small.", "The remaining notes are on the crystal's structure and ground state.", "Learned potentials relaxed some other structures of this formula and put them higher, and DFT didn't calculate them, so one may still be lower."]}, "run_times": {"this_property": ["Our DFT code, r²SCAN single point with electric field gradients (4 atoms, 18,522 k-points): 21 s on 16 vCPUs (AMD EPYC).", "Our DFT code, r²SCAN single point with electric field gradients (4 atoms, 7,200 k-points): 28 s on 4 vCPUs (AMD EPYC).", "Our DFT code, r²SCAN single point (4 atoms, 3,744 k-points): 23 s on 4 vCPUs (AMD EPYC).", "Together these used 9.0 vCPU-minutes."]}}